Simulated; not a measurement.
{"formula": "In3SbS6", "space_group": "P2_1/m", "property": "electric field gradients and quadrupole couplings", "method": {"name": "r²SCAN+rVV10", "program": "dft", "known_error": "In our tests on 74 crystals, 83 quadrupole couplings of various elements lay typically 10% from the measured ones, and within 25% four times in five, though small ones can be far off."}, "notes": ["The gradients are for atoms at rest. Vzz is the tensor's principal value of largest size. A coupling is the size of eQVzz/h, for the isotope's tabulated quadrupole moment Q (Stone, IAEA, INDC(NDS)-0833, 2021). A site's number counts its element's sites in the structure's order.", "Spin–orbit coupling is left out, which can move the gradients at and beside In and Sb. In our tests it moved some heavy elements' by next to nothing, and Bi's in Bi₂Se₃ by over half.", "The remaining notes are on the crystal's structure and ground state.", "The gap in r²SCAN+rVV10 is typically 20 to 30% too narrow, by our tests."], "caution": "Some of these results are doubtful; see the notes after them.", "structure": {"cell": {"a": 12.274, "b": 3.861, "c": 10.661, "beta": 114.55}, "sites": [["In", "2e", 0.0306, 0.25, 0.152], ["In", "2e", 0.3671, 0.25, 0.8963], ["In", "2e", 0.788, 0.25, 0.5088], ["Sb", "2e", 0.4086, 0.25, 0.3196], ["S", "2e", 0.0656, 0.25, 0.4003], ["S", "2e", 0.1086, 0.25, 0.9591], ["S", "2e", 0.4107, 0.25, 0.557], ["S", "2e", 0.5815, 0.25, 0.9187], ["S", "2e", 0.7469, 0.25, 0.2608], ["S", "2e", 0.7554, 0.25, 0.7298]], "relaxed_in": "r²SCAN+rVV10", "starting_structure": "a calculated one from the Alexandria database"}, "values": {"sites": {"In1": {"Vzz_1e21_V_per_m2": 9.23, "asymmetry": 0.94, "isotope": "115In", "quadrupole_coupling_size_MHz": 172, "highest_NQR_line_MHz": 26.5}, "In2": {"Vzz_1e21_V_per_m2": 8.46, "asymmetry": 0.26, "isotope": "115In", "quadrupole_coupling_size_MHz": 158, "highest_NQR_line_MHz": 26.2}, "In3": {"Vzz_1e21_V_per_m2": -9.94, "asymmetry": 0.76, "isotope": "115In", "quadrupole_coupling_size_MHz": 186, "highest_NQR_line_MHz": 29.4}, "Sb": {"Vzz_1e21_V_per_m2": -15.3, "asymmetry": 0.04, "Vzz_axis": "towards a neighbouring S", "isotope": "121Sb", "quadrupole_coupling_size_MHz": 201, "highest_NQR_line_MHz": 60.4}, "S1": {"Vzz_1e21_V_per_m2": 6.51, "asymmetry": 0.96, "isotope": "33S", "quadrupole_coupling_size_MHz": 10.9, "highest_NQR_line_MHz": 6.23}, "S2": {"Vzz_1e21_V_per_m2": -2.78, "asymmetry": 0.37, "isotope": "33S", "quadrupole_coupling_size_MHz": 4.67, "highest_NQR_line_MHz": 2.39}, "S3": {"Vzz_1e21_V_per_m2": 5.36, "asymmetry": 0.29, "isotope": "33S", "quadrupole_coupling_size_MHz": 9.0, "highest_NQR_line_MHz": 4.56}, "S4": {"Vzz_1e21_V_per_m2": -3.24, "asymmetry": 0.1, "isotope": "33S", "quadrupole_coupling_size_MHz": 5.43, "highest_NQR_line_MHz": 2.72}, "S5": {"Vzz_1e21_V_per_m2": -11.2, "asymmetry": 0.32, "isotope": "33S", "quadrupole_coupling_size_MHz": 18.8, "highest_NQR_line_MHz": 9.56}, "S6": {"Vzz_1e21_V_per_m2": -4.83, "asymmetry": 0.01, "isotope": "33S", "quadrupole_coupling_size_MHz": 8.11, "highest_NQR_line_MHz": 4.06}}}, "ground_state": {"method": "r²SCAN+rVV10", "program": "dft", "energy_above_hull_meV_per_atom": 32, "magnetic_order": "none"}, "notes_on_the_results": {"notes": ["By Löwdin's projections, Sb's p orbital along the axis of Vzz holds 0.83 electrons, and the two across it 0.73 each on average. These counts move charge from anions to cations, so they compare only between sites with like neighbours, and to about 0.03 electron. In our tests an imbalance of under 0.2 electron followed the gradient poorly.", "Where the asymmetry is near 1, Vzz's sign and axis say little.", "The remaining notes are on the crystal's structure and ground state.", "The crystal's relaxation moved far from the starting structure.", "The crystal's strongest bonds, judged by their lengths, formed layers before its relaxation, and now form a three-dimensional network."]}, "run_times": {"this_property": ["r²SCAN+rVV10 single point with electric field gradients (20 atoms, 84 k-points): 12 s on 16 vCPUs (AMD EPYC).", "r²SCAN+rVV10 single point (20 atoms, 84 k-points): 15 s on 16 vCPUs (AMD EPYC).", "Together these used 7.2 vCPU-minutes."]}}